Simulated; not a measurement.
{"title": "On LiF(100), SnCl₂ hands one Cl to one Li atom, and leaves with one of the surface's halogen atoms", "sort": "barrier of a ligand exchange", "process": "A model of a step in thermal atomic layer etching. Materials and reagents are varied systematically, so this pair needn't be a known or workable etch.", "equation": "F* + SnCl₂ → Cl* + SnFCl", "notation": "A star marks what is bound to the surface. Each gas is the one written molecule, though some would condense or form dimers, as those of Al and Ga do strongly.", "surface": "LiF(100). The reacting atom is one of the top Li atoms, chosen for its low coordination. It starts with 5 F as neighbours, of which no F is terminal. Only paths that hand the ligand to that atom were searched.", "series": [{"series": "On fluorides and fluorinated surfaces, SnCl₂ hands one Cl to a metal atom, and leaves with one of the surface's halogen atoms", "what_changes": "the surface", "here": "LiF(100)"}, {"series": "On LiF(100), a reagent hands one Cl to one Li atom, and leaves with one of the surface's halogen atoms", "what_changes": "the reagent", "here": "SnCl₂"}], "method": {"slab": "The slab was cut from the crystal, at r²SCAN+rVV10's lattice, as a stoichiometric and nonpolar one whose ending the learned potential PET-MAD chose. Both its sides were relaxed in r²SCAN+rVV10 before its lowest atoms were held. For this record DFT relaxed all but the 60 held atoms of the slab's 150 (Li₇₅F₇₅), in a periodic cell of 11.58 by 11.58 Å at 118° (1.18 nm²) that is 25 Å high.", "dft": "Plane-wave PAW DFT, with a cutoff of 570 eV (around which the plane waves fade out), the Γ point alone, Gaussian smearing of 0.02 eV and a dipole correction. Each gas is one molecule in a box, at the same cutoff. Structures were converged on r²SCAN+rVV10's own forces, to 0.03 eV/Å unless a doubt says otherwise, by our optimiser, in which a learned potential only chooses the next point. Each energy is then a single point with a search for lower electronic states, magnetic ones included. The values in HSE06-D3(BJ), rev-vdW-DF2, RPBE and ωB97M-V are such single points on r²SCAN+rVV10's structures, and not those methods' own minima or saddles. RPBE has no dispersion term, so can put a state that dispersion binds, as it does a large adsorbed molecule, far too high.", "search": "Paths were searched with the potential PET-MAD (PET-MAD-S 1.6, learned from r²SCAN without spin), with D3(BJ) added. From 32 choices of reacting atoms it relaxed 262 poses with the bonds half made, tried to climb from 47 of them to saddles, and drove the bonds from 20 other starts, and found 27 paths, repeats included. The choices were of these sorts: Sn goes to a bridging F of the same Li atom; Sn goes to a bridging F that isn't bonded to that Li atom. 2 of the lowest paths were then tried in DFT. The record gives one that runs downhill from the gas if there is one, and otherwise the lowest, preferring those without side reactions. A lower path, or another reaction altogether, may exist. Any barrier between the gas and the path's start wasn't searched for in DFT. Where a path's products lie above its saddle, it was ranked mostly by their energy in the potential. The potential also searched for deeper bound states, from about 30 starts in which the ligand had already passed. By the potential, none was deep enough for its rise to the products to exceed the path's largest.", "warnings": "The optimiser's points go through the program's interface for dynamics, which can warn of a trajectory's energy whenever the search jumps to an unrelated structure. A real change of electronic state at a given structure shows against its single point, and is then listed as a doubt."}, "known_errors": ["This sort missed our check against the temperatures at which chlorosilanes begin to exchange Cl for F on fluoride powders, which tests only an order. Over 14 cases, the path's highest point over the free reagent in r²SCAN+rVV10 put 16 of 22 like pairs (73%) in the measured order, where the mark was 75% and chance gives 50%. No other reagent or sort of surface was tested. Si(CH₃)₄, which doesn't react, lay above SiCl₄ on 5 of the 5 fluorides that have both values, where the mark was 5 of 6. No single step's measured barrier was found.", "A search with twice the effort and another seed led DFT to a highest saddle or a product over 0.1 eV lower in 8 of 28 repeated cases (by up to 1.19 eV), and to another sort of outcome in 3. On bare oxides alone, it found a lower one in 4 of 7. A finer k-mesh changed 14 cases' energies by 0.003 eV on average (0.4% of their mean size), and by at most 0.01.", "Molecules and crystals passed our check of the changes between like cases, against measured or tabulated enthalpies, which include the vibrations that these energies lack. r²SCAN+rVV10's mean errors, with their shares of the enthalpies' mean size, were 0.17 eV (5%) for 19 sublimations of halides, 0.10 eV (9%) for 13 gaseous dimers and adducts, 0.31 eV (33%) for 9 gas reactions that each exchange two to four F for Cl (half of it from InF₃ alone) and 0.33 eV (35%) for 4 reactions that form gaseous acetylacetonates. In the first two groups its values mostly lie above the enthalpies. On r²SCAN+rVV10's structures the four shares were 4, 8, 50 and 52% in HSE06-D3(BJ); 11, 10, 39 and 46% in rev-vdW-DF2; 43, 42, 41 and 53% in RPBE; 4, 5, 35 and 24% in ωB97M-V.", "Energies are electronic ones, extrapolated to no smearing, with no zero-point, thermal or entropy terms and no spin–orbit coupling. They hold for this slab and coverage, and the slab's size wasn't varied for this case."], "doubts": ["Some of these results are doubtful; see the notes after them."], "reacting_bonds": {"site_and_mechanism": "Sn goes to a bridging F that isn't bonded to that Li atom", "bonds_to_form": ["Cl152–Li52", "Sn151–F121"], "bonds_to_break": ["Sn151–Cl152"], "bonds_free_to_break_or_stay": ["F121–Li46", "F121–Li47", "F121–Li48", "F121–Li49", "F121–Li53"]}, "outcome": "No saddle was found. The atoms were dragged into the product's bonding, and fell out of it when they were let go. So as far as it was followed, the step needs only the rise to the products apart. The rest of the way to the gas wasn't calculated.", "values": [{"quantity": "rise with no saddle", "definition": "The energy of the products apart less that of the path's start. r²SCAN+rVV10 found no saddle on the way. The other methods didn't test for one.", "eV": {"r²SCAN+rVV10": 3.28, "HSE06-D3(BJ)": 3.33, "rev-vdW-DF2": 2.88, "RPBE": 1.96, "ωB97M-V": 3.15}, "agreement": "The slab's 4 methods with dispersion span 0.45 eV, or 14% of r²SCAN+rVV10's value."}, {"quantity": "adsorption energy", "definition": "The energy of the path's start less that of the reactants apart. It's negative where the gas binds. That state is a chemically bound adduct, with Sn151–F121 formed. Only places near the reacting sites were searched.", "eV": {"r²SCAN+rVV10": -1.05, "HSE06-D3(BJ)": -1.22, "rev-vdW-DF2": -0.82, "RPBE": -0.2, "ωB97M-V": -0.99}, "agreement": "The slab's 4 methods with dispersion agree on the sign, and span 0.40 eV, or 38% of r²SCAN+rVV10's value. RPBE, without dispersion, has the same sign as r²SCAN+rVV10."}, {"quantity": "reaction energy", "definition": "The energy of the products apart less that of the reactants apart. It's negative where the step releases energy. The surface after was relaxed from this path's end, and may not be in its lowest form.", "eV": {"r²SCAN+rVV10": 2.23, "HSE06-D3(BJ)": 2.12, "rev-vdW-DF2": 2.06, "RPBE": 1.75, "ωB97M-V": 2.16}, "agreement": "The slab's 4 methods with dispersion agree on the sign, and span 0.17 eV, or 8% of r²SCAN+rVV10's value. RPBE, without dispersion, has the same sign as r²SCAN+rVV10."}, {"quantity": "reaction energy once the surface has settled", "definition": "The same equation's energy, with the surface after in the lowest form that a separate search found for the ligand on that atom. It was relaxed by DFT, at a cutoff of 570 eV throughout, and no path to it was calculated. This record's doubts don't cover that form.", "eV": {"r²SCAN+rVV10": 0.54, "rev-vdW-DF2": 0.6, "RPBE": 0.68, "HSE06-D3(BJ)": 0.44, "ωB97M-V": 0.5}, "agreement": "The slab's 4 methods with dispersion agree on the sign, and span 0.16 eV, or 30% of r²SCAN+rVV10's value. RPBE, without dispersion, has the same sign as r²SCAN+rVV10."}], "states": {"about": "All of these are r²SCAN+rVV10's, unless a key names another method. An atom's number is its place in the cell, and a bonded neighbour is any atom within about 1.3 times the sum of the covalent radii, which at a saddle can be a mere contact. Energies count from the surface before the step, with any arriving gas far away. A slab's gap and edges are those of the whole thin slab at its k-points, surface states and underside included, so they aren't the material's own. Where a molecule has no bound empty level, its LUMO is a state of its box. The dipole is the whole cell's, and is positive where its positive end is on top. A bond is called parted once it's over a fifth longer than at first, so its atoms can still be bonded neighbours.", "in_order": [{"state": "the surface before the step", "is": "a minimum", "lengths_Å": {"F121–Li46": 1.99, "F121–Li47": 1.98, "F121–Li48": 2.0, "F121–Li49": 1.99, "F121–Li53": 1.99}, "bonded_neighbours_Å": {"Li46": "F107 1.95, F124 1.98, F130 1.99, F121 1.99, F135 1.99", "Li47": "F106 1.95, F121 1.98, F130 1.99, F132 1.99, F127 1.99", "Li48": "F108 1.99, F109 1.99, F107 1.99, F106 1.99, F76 2.00, F121 2.00", "Li49": "F108 1.95, F127 1.99, F134 1.99, F121 1.99, F126 1.99", "Li52": "F110 1.95, F129 1.99, F124 1.99, F122 1.99, F123 1.99", "Li53": "F109 1.95, F124 1.99, F126 1.99, F121 1.99, F123 1.99", "F121": "Li47 1.98, Li49 1.99, Li46 1.99, Li53 1.99, Li48 2.00"}, "bader_charges_e": {"Li46": 0.92, "Li47": 0.92, "Li48": 0.91, "Li49": 0.92, "Li52": 0.92, "Li53": 0.92, "F121": -0.91}, "gap_eV": {"r²SCAN+rVV10": 7.77, "HSE06-D3(BJ)": 8.75}, "band_edges_from_the_vacuum_eV": {"r²SCAN+rVV10": {"highest_filled": -8.18, "lowest_empty": -0.41}, "HSE06-D3(BJ)": {"highest_filled": -9.27, "lowest_empty": -0.53}}, "dipole_e_Å": -0.02}, {"state": "the arriving gas", "is": "a molecule of SnCl₂", "lengths_Å": {"Sn151–Cl152": 2.37}, "bonded_neighbours_Å": {"Sn151": "Cl153 2.37, Cl152 2.37", "Cl152": "Sn151 2.37"}, "bader_charges_e": {"Sn151": 1.21, "Cl152": -0.6}, "homo_lumo_gap_eV": {"r²SCAN+rVV10": 3.53, "HSE06-D3(BJ)": 4.16}}, {"state": "the path's start", "is": "a minimum", "energy_eV": -1.05, "lengths_Å": {"Cl152–Li52": 3.87, "Sn151–F121": 2.2, "Sn151–Cl152": 2.43, "F121–Li46": 2.19, "F121–Li47": 2.13, "F121–Li48": 2.58, "F121–Li49": 2.12, "F121–Li53": 2.19}, "bonded_neighbours_Å": {"Li46": "F135 1.90, F124 1.99, F130 2.01, F107 2.07, F121 2.19, Cl153 2.60", "Li47": "F132 1.90, F106 1.91, F130 1.96, F127 1.98, F121 2.13", "Li48": "F76 1.90, F107 1.94, F109 1.94, F108 1.97, F106 1.98", "Li49": "F134 1.90, F108 1.91, F126 1.96, F127 1.99, F121 2.12", "Li52": "F110 1.98, F122 1.98, F129 1.99, F124 1.99, F123 1.99", "Li53": "F123 1.90, F124 1.99, F126 2.01, F109 2.08, F121 2.19, Cl152 2.60", "F121": "Li49 2.12, Li47 2.13, Li46 2.19, Li53 2.19, Sn151 2.20", "Sn151": "F121 2.20, Cl153 2.43, Cl152 2.43", "Cl152": "Sn151 2.43, Li53 2.60"}, "bader_charges_e": {"Li46": 0.91, "Li47": 0.91, "Li48": 0.91, "Li49": 0.91, "Li52": 0.92, "Li53": 0.91, "F121": -0.87, "Sn151": 1.27, "Cl152": -0.66, "sum over the atoms from the gas": -0.06}, "gap_eV": {"r²SCAN+rVV10": 4.76, "HSE06-D3(BJ)": 5.35}, "dipole_e_Å": -0.41, "other_bonds_since_the_reactants": "Li46–Cl153 and Li53–Cl152 formed"}, {"state": "the path's end", "is": "no minimum, but the point to which the atoms were dragged", "energy_eV": -0.19, "lengths_Å": {"Cl152–Li52": 2.46, "Sn151–F121": 2.1, "Sn151–Cl152": 3.03, "F121–Li46": 2.27, "F121–Li47": 2.32, "F121–Li48": 2.85, "F121–Li49": 2.22, "F121–Li53": 2.23}, "other_bonds_since_the_reactants": "Li46–Cl153 and Li53–Cl152 formed"}, {"state": "the surface after the step", "is": "a minimum", "lengths_Å": {"Cl152–Li52": 2.31}, "bonded_neighbours_Å": {"Li46": "F135 1.81, F124 1.84, F130 1.91, F107 1.93", "Li47": "F132 1.81, F127 1.90, F130 1.90, F106 1.92", "Li48": "F76 1.84, F109 1.90, F107 1.95, F108 1.97, F106 2.01", "Li49": "F134 1.82, F126 1.90, F108 1.93, F127 1.93", "Li52": "F129 1.93, F122 1.96, F123 2.18, F124 2.42, F110 2.48, Cl152 2.31", "Li53": "F123 1.84, F124 1.92, F126 2.40, Cl152 2.28", "Cl152": "Li53 2.28, Li52 2.31"}, "bader_charges_e": {"Li46": 0.91, "Li47": 0.91, "Li48": 0.91, "Li49": 0.91, "Li52": 0.91, "Li53": 0.91, "Cl152": -0.9}, "gap_eV": {"r²SCAN+rVV10": 4.57, "HSE06-D3(BJ)": 5.16}, "band_edges_from_the_vacuum_eV": {"r²SCAN+rVV10": {"highest_filled": -6.32, "lowest_empty": -1.75}, "HSE06-D3(BJ)": {"highest_filled": -6.95, "lowest_empty": -1.79}}, "dipole_e_Å": -0.84, "other_bonds_since_the_reactants": "Li53–Cl152 formed, and Li52–F110, Li52–F124, Li53–F109 and Li53–F126 parted"}, {"state": "the leaving gas", "is": "a molecule of SnClF", "lengths_Å": {"Sn151–F121": 1.94}, "bonded_neighbours_Å": {"F121": "Sn151 1.94", "Sn151": "F121 1.94, Cl153 2.36"}, "bader_charges_e": {"F121": -0.73, "Sn151": 1.34}, "homo_lumo_gap_eV": {"r²SCAN+rVV10": 3.92, "HSE06-D3(BJ)": 4.6}}]}, "structures": {"about": "Positions in Å of the reacting groups and the atoms that hold them, with the vacuum along +z. The minima and saddles are r²SCAN+rVV10's. The slab is periodic in its plane, so two bonded atoms may be printed a cell apart.", "the path's start": "Li46 9.27 3.87 14.08; Li47 9.97 0.97 13.91; Li48 8.17 2.07 11.88; Li49 7.10 0.26 13.91; Li52 5.79 5.80 13.95; Li53 6.36 3.14 14.09; F76 8.18 2.05 9.98; F106 9.85 1.03 12.00; F107 9.18 3.72 12.02; F108 7.18 0.37 12.00; F109 6.50 3.05 12.02; F110 5.79 5.79 11.98; F121 8.19 1.99 14.46; F122 6.82 7.50 13.98; F123 4.73 4.11 13.94; F124 7.50 4.77 13.97; F126 5.46 1.34 13.96; F127 8.86 -0.66 13.99; F129 4.09 6.83 13.98; F130 10.90 2.70 13.96; F132 11.59 -0.01 13.98; F134 6.13 -1.38 13.98; F135 10.25 5.49 13.94; Sn151 8.21 1.90 16.66; Cl152 6.08 3.06 16.67; Cl153 9.54 3.94 16.67", "the surface after the step": "Li46 9.34 3.94 13.90; Li47 10.09 0.90 13.90; Li48 8.14 2.08 11.79; Li49 7.00 0.17 13.94; Li52 5.68 5.95 14.43; Li53 6.20 3.57 14.76; F76 8.19 2.03 9.95; F106 9.85 1.04 12.01; F107 9.21 3.70 11.98; F108 7.17 0.38 12.03; F109 6.50 3.04 11.90; F110 5.79 5.80 11.96; F122 6.81 7.49 14.00; F123 4.66 4.09 13.91; F124 7.62 4.59 13.96; F126 5.53 1.36 14.08; F127 8.82 -0.50 14.04; F129 4.05 6.90 14.01; F130 10.76 2.68 14.02; F132 11.64 -0.03 13.99; F134 6.11 -1.41 13.99; F135 10.28 5.49 13.98; Cl152 5.96 4.99 16.52"}, "notes_on_the_results": {"doubts": ["The path was followed only to where the leaving halogen is still bonded to the surface, so a saddle may follow, and the rise may be larger.", "This path leaves the surface 1.69 eV above its lowest form, so its reaction energy, and any rise to its products, overstate what the exchange has to cost."]}, "run_times": ["search for a molecule's low forms with the learned potential OrbMol-v2, 2 runs (3 atoms): 13 to 14 s each on 8 vCPUs (AMD EPYC, Intel Xeon).", "search for the step's paths with the learned potential PET-MAD and D3(BJ) (153 atoms): 5,254 s on 16 vCPUs (AMD EPYC).", "r²SCAN+rVV10 relaxation, with the learned potential PET-MAD choosing the steps, 6 runs (150 to 153 atoms): 24 to 186 s each on 16 vCPUs (AMD EPYC, Intel Xeon).", "r²SCAN+rVV10 single point, with a search for lower electronic states, 8 runs (150 to 153 atoms): 33 to 82 s each on 16 vCPUs (AMD EPYC, AMD EPYC 9755, Intel Xeon).", "r²SCAN+rVV10 relaxation of a molecule in the DFT code, with the learned potential PET-MAD choosing the steps, 3 runs (3 atoms): 20 to 28 s each on 8 vCPUs (Intel Xeon, Intel Xeon 6975P-C).", "r²SCAN+rVV10 single point of a molecule in the DFT code, with a search for lower electronic states, 5 runs (3 atoms): 23 to 156 s each on 8 vCPUs (AMD EPYC, AMD EPYC 9755, Intel Xeon).", "r²SCAN+rVV10 search for saddles and their ends in the DFT code, with the learned potential PET-MAD choosing the steps (153 atoms): 2,037 s on 16 vCPUs (Intel Xeon).", "rev-vdW-DF2 single point of a molecule in the DFT code, with a search for lower electronic states, 4 runs (3 atoms): 13 to 44 s each on 8 vCPUs (AMD EPYC, Intel Xeon).", "RPBE single point of a molecule in the DFT code, with a search for lower electronic states, 4 runs (3 atoms): 10 to 35 s each on 8 vCPUs (AMD EPYC, Intel Xeon).", "HSE06-D3(BJ) single point of a molecule in the DFT code, with a search for lower electronic states, 4 runs (3 atoms): 14 to 65 s each on 8 vCPUs (AMD EPYC, Intel Xeon).", "ωB97M-V single point of a molecule in the DFT code, with a search for lower electronic states, 4 runs (3 atoms): 40 to 164 s each on 8 vCPUs (AMD EPYC, Intel Xeon).", "rev-vdW-DF2 single point, with a search for lower electronic states, 3 runs (150 atoms): 28 to 60 s each on 16 vCPUs (AMD EPYC).", "RPBE single point, with a search for lower electronic states, 3 runs (150 atoms): 17 to 54 s each on 16 vCPUs (AMD EPYC, Intel Xeon).", "HSE06-D3(BJ) single point, with a search for lower electronic states (150 atoms): 15 s on one H100.", "ωB97M-V single point, with a search for lower electronic states (150 atoms): 19 s on one H100.", "rev-vdW-DF2 single points on 2 structures in the DFT code, with a search for lower electronic states (153 atoms): 108 s on 16 vCPUs (Intel Xeon 6975P-C).", "RPBE single points on 2 structures in the DFT code, with a search for lower electronic states (153 atoms): 74 s on 16 vCPUs (Intel Xeon).", "HSE06-D3(BJ) single points on 2 structures in the DFT code, with a search for lower electronic states (153 atoms): 36 s on one H100.", "ωB97M-V single points on 2 structures in the DFT code, with a search for lower electronic states (153 atoms): 40 s on one H100.", "r²SCAN+rVV10 force constants by finite differences in the DFT code, 3 runs (150 to 153 atoms): 216 to 624 s each on 16 vCPUs (AMD EPYC, Intel Xeon).", "r²SCAN+rVV10 force constants by finite differences in the DFT code, 2 runs (3 atoms): 45 to 58 s each on 8 vCPUs (AMD EPYC 9755).", "search for bound states with the learned potential PET-MAD and D3(BJ) (153 atoms): 229 s on 16 vCPUs (AMD EPYC).", "HSE06-D3(BJ) single point, with a search for lower electronic states (150 atoms): 21 s on one H200.", "ωB97M-V single point, with a search for lower electronic states (150 atoms): 25 s on one H200.", "search for low forms with the learned potential PET-MAD and D3(BJ) (150 atoms): 1,852 s on 16 vCPUs (AMD EPYC).", "HSE06-D3(BJ) single point, with a search for lower electronic states (150 atoms): 218 s on 16 vCPUs (AMD EPYC).", "ωB97M-V single point, with a search for lower electronic states (150 atoms): 741 s on 16 vCPUs (AMD EPYC).", "r²SCAN+rVV10 relaxation of a molecule in the DFT code, with the learned potential OrbMol-v2 choosing the steps, 2 runs (3 atoms): 22 to 31 s each on 16 vCPUs (Intel Xeon)."]}